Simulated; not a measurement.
{"formula": "SmCuO2", "space_group": "R-3m", "property": "dielectric response", "method": {"name": "r²SCAN perturbation theory, at 0 K", "program": "our DFT code", "known_error": "In our tests against measurements, in r²SCAN, electronic permittivities under 5, in transition metals' compounds, were typically 10% off (4 crystals), and static ones under 20 were 4% off (85, mostly measured at room temperature); in oxides with 4f in the core, three electronic ones were within 7% and four static ones under 30 were 1 to 22% off."}, "notes": ["Our six compounds of Cu had electronic permittivities 15 to 38% too high.", "The indices and the reflectance, at normal incidence, hold well below the gap and above the vibrations, and the polarisability is by Clausius and Mossotti's relation. A single permittivity is a mean over directions, and the single index and the reflectance follow from the mean electronic permittivity. The principal indices are listed lowest first, and the birefringence is their spread.", "Tensors have x along a and y in the plane of a and b, and a Born tensor is that of the atom at its site's listed position, with a row for each direction of the field.", "The listed frequencies are harmonic, at Γ and transverse, with each degenerate set given once. Stability away from Γ wasn't calculated.", "The remaining notes are on the crystal's structure and ground state.", "Sm is calculated as trivalent, with its 4f electrons held in the core, so their moment and levels are left out. Its PAW file is pslibrary's, regenerated with an added f projector that was set by agreement with VASP.", "r²SCAN binds monovalent Cu in oxides too weakly against divalent Cu and the metal, by about 0.1 eV for each Cu atom in our test against measurement. So it makes Cu₂O unstable against CuO and Cu, though the real one is stable. Sm's empty 4f level may really lie below the conduction band, and narrow the gap.", "r²SCAN puts Cu's and Ag's filled d levels too high, so such a compound's gap is typically 0.8 to 1.5 eV too narrow, and can close."], "structure": {"cell": {"a": 3.664, "c": 17.006}, "sites": [["Sm", "3a", 0, 0, 0], ["Cu", "3b", 0, 0, 0.5], ["O", "6c", 0, 0, 0.3941]], "relaxed_in": "r²SCAN", "starting_structure": "a measured one from the Crystallography Open Database"}, "values": {"static_permittivity": 11.3, "electronic_permittivity": 4.66, "ionic_permittivity": 6.62, "refractive_index": 2.16, "principal_refractive_indices": [2.058, 2.208, 2.208], "birefringence": 0.151, "reflectance_below_the_gap": 0.135, "electronic_polarisability_Å3_per_formula_unit": 8.65, "static_permittivity_tensor": [[12.8, 0, 0], [0, 12.8, 0], [0, 0, 8.19]], "electronic_permittivity_tensor": [[4.88, 0, 0], [0, 4.88, 0], [0, 0, 4.23]], "born_charges_e": [{"site": "Sm", "mean": 4.11, "tensor": [[4.45, 0, 0], [0, 4.45, 0], [0, 0, 3.43]]}, {"site": "Cu", "mean": 0.32, "tensor": [[-0.2, 0, 0], [0, -0.2, 0], [0, 0, 1.34]]}, {"site": "O", "mean": -2.21, "tensor": [[-2.13, 0, 0], [0, -2.13, 0], [0, 0, -2.39]]}], "infrared_active_frequencies_cm-1": [114, 208, 303, 620], "permittivity_that_each_adds": [1.75, 0.89, 3.54, 0.43], "other_optical_frequencies_cm-1": [368, 673], "highest_polar_longitudinal_frequency_cm-1": 714}, "ground_state": {"method": "r²SCAN", "program": "our DFT code", "energy_above_hull_meV_per_atom": 35, "magnetic_order_without_4f_moments": "none"}, "notes_on_the_results": {"notes": ["Of the 6.62 that the ions add to the mean permittivity, 3.54 comes from the vibration at 303 cm⁻¹ (kinetic energy 87% O), 1.75 from that at 114 cm⁻¹ (71% Cu and 29% Sm) and 0.89 from that at 208 cm⁻¹ (46% Cu, 39% Sm and 15% O). The polar vibrations' mean frequency, weighted by what each adds and taken over inverse squares, is 184 cm⁻¹.", "The lowest optical vibration's kinetic energy is 71% Cu and 29% Sm, and the highest one's 100% O.", "The structure's symmetry forbids piezoelectricity."]}, "run_times": {"this_property": ["Our DFT code, r²SCAN DFPT Γ-point phonons, permittivity and Born charges with their ground state (4 atoms, 256 k-points, 256-point k-mesh for the field's response in a reduced basis, 1,176-point k-mesh for the sum of the electric susceptibility): 85 s on 4 vCPUs (AMD EPYC 9R45)."]}}